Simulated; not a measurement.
{"formula": "NaAg2", "space_group": "Fd-3m", "property": "surface energy and work function", "of": {"face": "(1 1 0)", "terminations": ["Ag, with NaAg at 1.40 Å beneath it as cut", "NaAg, with Ag at 1.40 Å beneath it as cut"]}, "method": {"name": "r²SCAN on a slab", "program": "dft", "known_error": "In our r²SCAN tests, work functions were 0.2 eV too low on average and up to 0.7 (37 faces of 16 crystals), and five elements' mean surface energies within 21% of measurement; compounds' are untested."}, "notes": ["The surface stress is rough: in our test on one face of a metal, it went from 0.8 to 1.9 N/m with the mesh and the thickness.", "The cut breaks 31.6 Na–Ag (3.28 Å), 13.5 Ag–Ag (2.80 Å) and 4.5 Na–Na (3.43 Å) bonds per nm², for the two new faces together.", "The slab's two sides differ, so its energy and stress are their means, and any pair of numbers is in the order of the terminations.", "The slab is bare and stoichiometric. A learned potential (PET-OMat) chose its cut and starting positions, from which r²SCAN relaxed it, with its middle held. A reconstruction may have been missed, and no other thickness was tried."], "caution": "The crystal's structure or ground state is in some doubt; see the notes after the results.", "structure": {"origin_choice": 2, "cell": {"a": 7.916}, "sites": [["Na", "8a", 0.125, 0.125, 0.125], ["Ag", "16d", 0.5, 0.5, 0.5]], "relaxed_in": "r²SCAN", "starting_structure": "a measured one from the Crystallography Open Database", "slab": {"atoms": 30, "thickness_A": 14.0, "surface_cell": {"a": 5.6, "b": 7.92, "gamma": 90.0}}}, "values": {"mean_surface_energy_J_per_m2": 0.76, "work_function_eV": [3.8, 2.99], "mean_tensile_surface_stress_averaged_over_directions_N_per_m": 0.2, "outer_atoms_move_out_from_slab_middle_A": [{"Ag": -0.09}, {"Na": -0.08, "Ag": -0.18}]}, "ground_state": {"method": "r²SCAN", "program": "dft", "energy_above_hull_meV_per_atom": 0, "magnetic_order": "none"}, "notes_on_the_results": {"notes": ["Another cut of this face gives 0.75 J/m².", "The remaining notes are on the crystal's structure and ground state.", "Learned potentials relaxed some other structures of this formula and put them higher, and DFT didn't calculate them, so one may still be lower."]}, "run_times": {"this_property": ["The learned potential PET-OMat, first guess at the structure, which DFT may not use (6 atoms): 8 s on 4 vCPUs (Intel Xeon).", "The learned potential PET-OMat, screening and relaxations of candidate slabs, 3 runs (at most 112 atoms): from 38 s (1 face) to 1.9 min (7 faces) on 16 vCPUs (AMD EPYC), summing to 3.2 min.", "r²SCAN relaxation in a fixed cell, 6 runs (cell with vacuum): from 19 s (18 atoms, 49 k-points, 4 steps) to 70 s (48 atoms, 28 k-points, 3 steps) on 16 vCPUs (AMD EPYC), summing to 3.9 min.", "r²SCAN single point, 8 runs: from 15 s (18 atoms, 100 k-points, cell with vacuum) to 79 s (36 atoms, 60 k-points, cell with vacuum) on 16 vCPUs (AMD EPYC), summing to 6.2 min.", "r²SCAN single point, 3 runs (6 atoms): from 37 s (1,500 k-points) to 67 s (1,680 k-points) on 4 vCPUs (AMD EPYC), summing to 2.4 min.", "Together these used 3.7 vCPU-hours.", "These runs were for 6 cuts of its faces together."]}}